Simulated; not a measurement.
{"formula": "SrMgPtZn2", "space_group": "Imm2", "property": "relaxed structure and formation energy", "method": {"name": "r²SCAN", "program": "our DFT code", "known_error": "On alloys and other crystals with few anions or none in our tests, it missed measured formation enthalpies by 0.05 eV per atom and volumes by 1.5% on average. Its competing phases and elements may have used any of our builds. Put on one zero, their energies agreed within 0.13 meV per atom in nine of ten, but about one magnetic run in fifty ended in another state."}, "notes": ["A learned potential took the relaxation's first steps, and DFT finished it. No distortion of lower symmetry was looked for, except any that an order of spins or orbitals brings, so the crystal may be unstable against one.", "The values with spin–orbit coupling rest on a further run, with no atom moved. All the others leave it out. In our tests on six compounds, our DFT code and VASP differed by 0.01 eV per atom on average in the coupling's effect on the formation energy.", "The hull is built from a list of measured and predicted phases of these elements, in the same method. Most of those were relaxed by a learned potential and then loosely by DFT, which in a few left the potential's cell as it was.", "In our tests the cohesive energies of 22 transition metals missed by 0.4 eV per atom on average, and a compound carries its elements' errors in proportion.", "The states at the Fermi level are averaged over about 0.1 eV.", "A label such as Zn1 counts that element's sites, in the structure's order.", "The formation energy is relative to fcc Sr (ferromagnetic in r²SCAN, unlike the real metal; the moments lower that metal by about 8 meV per Sr atom), hcp Mg, fcc Pt and hcp Zn.", "Our list of phases has no other structure of this formula, so none was compared."], "structure": {"cell": {"a": 4.256, "b": 4.284, "c": 11.607}, "sites": [["Sr", "2a", 0, 0, 0], ["Mg", "2b", 0, 0.5, 0.2389], ["Pt", "2a", 0, 0, 0.6051], ["Zn", "2a", 0, 0, 0.3868], ["Zn", "2b", 0, 0.5, 0.7385]], "relaxed_in": "r²SCAN", "before_relaxation": {"source": "a calculated one from the Alexandria database", "space_group": "Imm2", "cell": {"a": 4.257, "b": 4.346, "c": 11.775}, "sites": [["Sr", "2a", 0, 0, 0], ["Mg", "2b", 0, 0.5, 0.2378], ["Pt", "2a", 0, 0, 0.6025], ["Zn", "2a", 0, 0, 0.3853], ["Zn", "2b", 0, 0.5, 0.7355]]}}, "values": {"formation_energy_eV_per_atom": -0.522, "energy_above_hull_meV_per_atom": 47, "cohesive_energy_eV_per_atom": 2.95, "band_gap_eV": 0.0, "states_at_fermi_level_per_eV_per_atom": 0.41, "unenhanced_sommerfeld_coefficient_mJ_per_K2_per_mol_of_atoms": 0.98, "density_g_per_cm3": 6.87, "volume_Å3_per_atom": 21.16, "magnetic_order": "none", "formation_energy_with_spin_orbit_eV_per_atom": -0.505, "band_gap_with_spin_orbit_eV": 0.0, "states_at_fermi_level_with_spin_orbit_per_eV_per_atom": 0.42, "dimensions_of_bonding": 3, "is_polar": true, "nearest_neighbours_Å": {"Pt–Zn": 2.53, "Mg–Pt": 2.63, "Sr–Pt": 3.26}, "neighbours": {"Sr": "4 Pt at 3.26 Å, 8 Zn (4 at 3.29, 2 at 3.49 and 2 at 3.71 Å) and 4 Mg (2 at 3.50 and 2 at 3.70 Å)", "Mg": "2 Pt at 2.63 Å, 6 Zn (2 at 2.75 and 4 at 3.02 Å) and 4 Sr (2 at 3.50 and 2 at 3.70 Å)", "Pt": "3 Zn (1 at 2.53 and 2 at 2.64 Å), 2 Mg at 2.63 Å and 4 Sr at 3.26 Å", "Zn1": "1 Pt at 2.53 Å, 2 Zn at 2.74 Å, 2 Mg at 2.75 Å and 4 Sr at 3.29 Å", "Zn2": "2 Pt at 2.64 Å, 2 Zn at 2.74 Å, 4 Mg at 3.02 Å and 4 Sr (2 at 3.49 and 2 at 3.71 Å)"}, "lowest_mixture_of_other_formulas": [{"formula": "SrMgPt", "space_group": "P4/nmm", "share_of_atoms": 0.333, "formation_energy_eV_per_atom": -0.798, "structure_is_from": "OQMD"}, {"formula": "SrZn5", "space_group": "Pnma", "share_of_atoms": 0.267, "formation_energy_eV_per_atom": -0.26, "structure_is_from": "the Materials Project"}, {"formula": "Mg2PtZn3", "space_group": "R-3m", "share_of_atoms": 0.267, "formation_energy_eV_per_atom": -0.485, "structure_is_from": "Alexandria"}, {"formula": "SrPtZn", "space_group": "P6_3/mmc", "share_of_atoms": 0.133, "formation_energy_eV_per_atom": -0.778, "structure_is_from": "Alexandria"}], "energy_above_that_mixture_meV_per_atom": 47}, "notes_on_the_results": {"notes": ["No lower state came from starting with parallel spins."]}, "run_times": {"relaxation_and_ground_state": ["The learned potential PET-MAD, first guess at the structure, which DFT may not use (5 atoms): 16 s on 4 vCPUs (AMD EPYC).", "Our DFT code, r²SCAN single point, 5 runs (5 atoms): from 8 s (288 k-points, light settings) to 19 s (864 k-points) on 4 vCPUs (AMD EPYC), summing to 68 s.", "Our DFT code, r²SCAN relaxation (5 atoms, 432 k-points, 5 steps): 20 s on 4 vCPUs (AMD EPYC).", "Our DFT code, r²SCAN single point with band energies (5 atoms, 400 k-points, bands at 327 k-points): 28 s on 4 vCPUs (AMD EPYC).", "Our DFT code, r²SCAN single point with density of states (5 atoms, 243 k-points, 1,944-point k-mesh for the density of states): 17 s on 4 vCPUs (AMD EPYC).", "Our DFT code, r²SCAN+SOC single point with density of states (5 atoms, 243 k-points, 1,944-point k-mesh for the density of states): 28 s on 16 vCPUs (AMD EPYC).", "Together these used 17 vCPU-minutes."]}}